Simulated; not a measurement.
{"formula": "Ti4C2O", "space_group": "C2/m", "property": "Bader charges", "method": {"name": "r²SCAN, with Bader's analysis of the density", "program": "our DFT code", "known_error": "In our tests on over 100 crystals, our DFT code's and VASP's mean charges of an element differed by 0.01 e in the median, and by about 0.3 e at most, in perchlorates, where our DFT code's match a calculation with all the electrons."}, "notes": ["Sites are numbered by element in the order of the structure's list, and are given only where an element's atoms differ by 0.05 e or more.", "A Bader charge is not an oxidation state: in a salt it's usually smaller, and in an alloy it also counts how the atoms share the space.", "Our own script averages the atoms' charges, and gives any maximum of the density on a bond between two like atoms of a non-metal or metalloid to those atoms.", "Electrons between the atoms, as in an electride, count as an atom's unless the density has a maximum there."], "structure": {"cell": {"a": 11.263, "b": 3.018, "c": 5.233, "beta": 116.96}, "sites": [["Ti", "4i", 0.1309, 0, 0.8105], ["Ti", "4i", 0.3651, 0, 0.7045], ["C", "4i", 0.2615, 0, 0.2608], ["O", "2a", 0, 0, 0]], "relaxed_in": "r²SCAN", "starting_structure": "a calculated one from the Alexandria database"}, "values": {"mean_charges_e": {"Ti": 1.38, "C": -2.03, "O": -1.48}, "charges_of_unlike_sites_e": {"Ti1": 1.29, "Ti2": 1.48}, "mean_basin_volumes_Å3": {"Ti": 10.8, "C": 12.7, "O": 10.9}}, "ground_state": {"method": "r²SCAN", "program": "our DFT code", "energy_above_hull_meV_per_atom": 87, "magnetic_order": "none"}, "run_times": {"this_property": ["Our DFT code, r²SCAN single point with Bader charges (7 atoms, 1,080 k-points): 26 s on 4 vCPUs (AMD EPYC)."]}}